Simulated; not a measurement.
{"formula": "MoSe2", "space_group": "P6_3/mmc", "property": "a dopant's or impurity's charge states, levels and formation energy", "of": {"defect": "Cd on Mo's site"}, "series": ["Guests on Mo's site in MoSe2 (P6_3/mmc)", "Cd on Mo's site in different crystals"], "results": {"r²SCAN+rVV10": {"method": {"name": "r²SCAN+rVV10 supercell at one k-point, searched from several starting structures in PBEsol, corrected for its size, and set against HSE06's band edges, with the energies of the states that are stable or nearly so from a larger supercell of 114 atoms at four k-points", "program": "VASP 6.6.1 for the supercells and the alignment of the band edges, and our DFT code for the host's permittivities, gap in HSE06 and competing phases, with our own scripts for the search, the relaxations and the size correction", "known_error": "As it's run here, against 16 measured levels of s and p elements on a site (12 in Si or Ge), this method was 0.09 eV off on average, or 7% of the gap (34% at worst), where guessing mid-gap is 31% off. That passed our mark. It gave no value for 2 more. The tests of the method as it's run here weren't blind: the calculation, and our rules for which values count, were refined after results on those cases had been seen, though nothing was fitted to them. Formation energies were checked only for 8 interstitial 3d metals in Si, and were 0.43 eV (16%) from measured ones on average, and mostly too low.", "formation_energies": "They are VASP's, all lowered by 0.08 eV, which is our DFT code's difference from it on single points at a charge of −1, each with its own elements. That is because VASP's PAW files here are lighter."}, "values": {"host_band_gap_in_HSE06_eV": 1.39, "stable_charges": [1, 0, -1, -2], "further_charges_may_be_stable": true, "transition_levels": [{"charges": "+1/0", "above_valence_band_eV": 0.2, "below_conduction_band_eV": 1.19}, {"charges": "0/-1", "above_valence_band_eV": 0.29, "below_conduction_band_eV": 1.1}, {"charges": "-1/-2", "above_valence_band_eV": 0.97, "below_conduction_band_eV": 0.43}], "formation_energy_with_fermi_level_at_valence_band_top_eV": {"+2": 4.36, "+1": 3.9, "0": 4.1, "-1": 4.39, "-2": 5.36}, "formation_energy_with_fermi_level_in_mid_gap_eV": 3.7, "growth_for_these_energies": {"favours_the_defect": "most", "chemical_potentials_from_elements_at_0_K_eV": {"Cd": -1.45, "Mo": -2.27}, "in_equilibrium_with": ["elemental Se", "solid CdSe from the Materials Project"]}, "unpaired_electrons": {"+1": 1, "0": null, "-1": null, "-2": null}, "capture_of_a_carrier": {"check_of_the_relaxation_energy": {"method": "r²SCAN+rVV10 in VASP, on its own structures, corrected for each cell's size", "in_the_first_supercell_at_one_k_point_eV": 0.04, "in_114_atoms_with_four_k_points_eV": 0.02}, "charge_before": -2, "captures": "hole", "zero_phonon_line_eV": 0.97, "relaxation_energy_eV": 0.04, "mean_phonon_energy_meV": null, "huang_rhys_factor": null, "classical_barrier_to_nonradiative_capture_eV": null, "emission_peak_if_radiative_eV": 0.93, "emission_width_at_300_K_eV": 0.11}}, "bader_charges": {"method": "Bader's partition of r²SCAN+rVV10's density in our DFT code, on VASP's structures and spins, in units of e. They are usually much smaller than formal charges.", "by_the_cell's_charge": {"+1": {"guest": 0.74, "atom_that_it_replaces": 1.07, "nearest_neighbours": [{"element": "Mo", "count": 2, "mean_charge": 1.13, "in_the_perfect_crystal": 1.07}, {"element": "Se", "count": 6, "mean_charge": -0.49, "in_the_perfect_crystal": -0.53}]}, "0": {"guest": 0.75, "atom_that_it_replaces": 1.07, "nearest_neighbours": [{"element": "Mo", "count": 2, "mean_charge": 1.12, "in_the_perfect_crystal": 1.07}, {"element": "Se", "count": 6, "mean_charge": -0.55, "in_the_perfect_crystal": -0.53}]}, "−1": {"guest": 0.78, "atom_that_it_replaces": 1.07, "nearest_neighbours": [{"element": "Mo", "count": 1, "mean_charge": 1.09, "in_the_perfect_crystal": 1.07}, {"element": "Se", "count": 6, "mean_charge": -0.6, "in_the_perfect_crystal": -0.53}]}, "−2": {"guest": 0.79, "atom_that_it_replaces": 1.07, "nearest_neighbours": [{"element": "Se", "count": 6, "mean_charge": -0.63, "in_the_perfect_crystal": -0.53}]}, "−3": {"guest": 0.79, "atom_that_it_replaces": 1.07, "nearest_neighbours": [{"element": "Se", "count": 6, "mean_charge": -0.66, "in_the_perfect_crystal": -0.53}]}}}, "second_code": {"method": "Our DFT code repeated the stable states in r²SCAN+rVV10 as single points on VASP's structures and spins, with its own PAW files and its own energies of the elements. It then searched each for a lower electronic state, with the spin free and the atoms held. The structures, the band edges, any change in a larger supercell and any hydrogen-like estimate are taken from the first calculation, so those aren't checked.", "levels_above_valence_band": {"(+1/0)": {"VASP_eV": 0.2, "dft_eV": 0.22, "difference_as_percent_of_the_gap": 1.2}, "(0/−1)": {"VASP_eV": 0.29, "dft_eV": 0.26, "difference_as_percent_of_the_gap": -2.7}, "(−1/−2)": {"VASP_eV": 0.97, "dft_eV": 1.0, "difference_as_percent_of_the_gap": 2.4}}, "formation_energy_from_the_elements_in_mid_gap": {"VASP_eV": 4.59, "dft_eV": 4.51, "difference_as_percent": -1.7}, "search_by_charge": {"+1": "It found no state more than 0.05 eV lower.", "0": "It found no state more than 0.05 eV lower.", "−1": "It found no state more than 0.05 eV lower.", "−2": "It found no state more than 0.05 eV lower.", "−3": "It found no state more than 0.05 eV lower."}}, "g0w0": {"method": "Our DFT code ran G₀W₀ from r²SCAN, without spin–orbit coupling, on the host's own cell, with a k-mesh of 5×5×2, and on the defect's closed shells, with the supercell's 54 sites and one k-point. A closed shell's quasiparticle gives the level with the atoms held, and our own code corrects that for the cell's size, taking its charge as a point. It also adds the change that treating the layers as dielectric slabs makes to r²SCAN+rVV10's level in that cell. VASP's energy of the relaxation that follows is added where an electron leaves, and subtracted where one arrives. A level that takes several electrons at once is the mean of its steps. These levels weren't converged in the cell's size or checked against measurements, and a d or f level can depend strongly on the functional from which G₀W₀ starts.", "host's_gap_eV": 1.3, "levels": {"(+1/0)": {"r²SCAN+rVV10's_level_as_percent_of_HSE06's_gap": 14, "G₀W₀'s_level_above_its_valence_band_eV": 0.15, "as_percent_of_its_gap": 12, "steps": [{"from_charge": 0, "to_charge": 1, "G₀W₀'s_level_with_the_atoms_held_eV": 0.05, "r²SCAN+rVV10's_relaxation_energy_eV": 0.03, "change_in_a_larger_supercell_eV": 0.07}]}, "(0/−1)": {"r²SCAN+rVV10's_level_as_percent_of_HSE06's_gap": 21, "G₀W₀'s_level_above_its_valence_band_eV": 0.24, "as_percent_of_its_gap": 18, "steps": [{"from_charge": 0, "to_charge": -1, "G₀W₀'s_level_with_the_atoms_held_eV": 0.59, "r²SCAN+rVV10's_relaxation_energy_eV": 0.09, "change_in_a_larger_supercell_eV": -0.27}]}}}}, "HSE06": {"method": {"name": "HSE06 supercell at one k-point, with the atoms relaxed from where r²SCAN+rVV10 left them after a search in PBEsol, and corrected for its size, with r²SCAN+rVV10's changes of energy in a larger supercell of 114 atoms at four k-points", "program": "Our DFT code, after the semilocal runs in VASP 6.6.1, with our own scripts for the search, the relaxations and the size correction", "known_error": "As it's run here, against 18 measured levels of s and p elements on a site (13 in Si or Ge), this method was 0.08 eV off on average, or 9% of the gap (36% at worst), and mostly too high, where guessing mid-gap is 32% off. That passed our mark. The tests of the method as it's run here weren't blind: the calculation, and our rules for which values count, were refined after results on those cases had been seen, though nothing was fitted to them."}, "values": {"host_band_gap_eV": 1.41, "stable_charges": [1, 0, -1, -2], "further_charges_may_be_stable": true, "transition_levels": [{"charges": "+1/0", "above_valence_band_eV": 0.13, "below_conduction_band_eV": 1.28}, {"charges": "0/-1", "above_valence_band_eV": 0.19, "below_conduction_band_eV": 1.23}, {"charges": "-1/-2", "above_valence_band_eV": 0.96, "below_conduction_band_eV": 0.46}], "capture_of_a_carrier": {"check_of_the_relaxation_energy": {"method": "r²SCAN+rVV10 in VASP, on its own structures, corrected for each cell's size", "in_the_first_supercell_at_one_k_point_eV": 0.04, "in_114_atoms_with_four_k_points_eV": 0.02}, "charge_before": -2, "captures": "hole", "zero_phonon_line_eV": 0.96, "relaxation_energy_eV": 0.03, "mean_phonon_energy_meV": null, "huang_rhys_factor": null, "classical_barrier_to_nonradiative_capture_eV": null, "emission_peak_if_radiative_eV": 0.93, "emission_width_at_300_K_eV": 0.09}}}, "DD-RSH-CAM": {"method": {"name": "DD-RSH-CAM supercell at one k-point, with the atoms relaxed from where r²SCAN+rVV10 left them after a search in PBEsol, and corrected for its size, with r²SCAN+rVV10's changes of energy in a larger supercell of 114 atoms at four k-points", "program": "Our DFT code, after the semilocal runs in VASP 6.6.1, with our own scripts for the search, the relaxations and the size correction", "known_error": "As it's run here, against 16 measured levels of s and p elements on a site (13 in Si or Ge), this method was 0.10 eV off on average, or 10% of the gap (42% at worst), and mostly too high, where guessing mid-gap is 31% off. That passed our mark. It gave no value for 2 more. The tests of the method as it's run here weren't blind: the calculation, and our rules for which values count, were refined after results on those cases had been seen, though nothing was fitted to them."}, "values": {"host_band_gap_eV": 1.38, "stable_charges": [1, 0, -1, -2], "further_charges_may_be_stable": true, "transition_levels": [{"charges": "+1/0", "above_valence_band_eV": 0.14, "below_conduction_band_eV": 1.25}, {"charges": "0/-1", "above_valence_band_eV": 0.18, "below_conduction_band_eV": 1.2}, {"charges": "-1/-2", "above_valence_band_eV": 0.95, "below_conduction_band_eV": 0.43}], "capture_of_a_carrier": {"check_of_the_relaxation_energy": {"method": "r²SCAN+rVV10 in VASP, on its own structures, corrected for each cell's size", "in_the_first_supercell_at_one_k_point_eV": 0.04, "in_114_atoms_with_four_k_points_eV": 0.02}, "charge_before": -2, "captures": "hole", "zero_phonon_line_eV": 0.95, "relaxation_energy_eV": 0.03, "mean_phonon_energy_meV": null, "huang_rhys_factor": null, "classical_barrier_to_nonradiative_capture_eV": null, "emission_peak_if_radiative_eV": 0.92, "emission_width_at_300_K_eV": 0.09}}}}, "agreement": "The functionals r²SCAN+rVV10, HSE06 and DD-RSH-CAM agree that this defect can turn positive (a donor level) or negative (an acceptor level), and that it is stable at a charge of +1, 0, −1 and −2. A level counts here however deep it is, and needn't dope the crystal. Further charges may be stable in each. Of the levels that can be compared, (0/−1) differs most: r²SCAN+rVV10, HSE06 and DD-RSH-CAM put it 21%, 13% and 13% of the way up their gaps, and differ by 8% of the gap. These results aren't independent: the hybrids start from r²SCAN+rVV10's structures and spins, or from each other's, and try no other charge, and r²SCAN+rVV10 takes HSE06's band edges.", "formation_energy_from_the_elements_in_mid_gap": {"about": "The guest comes from its element at 0 K, and any atom that it replaces returns to its own, so no compound limits their chemical potentials. The Fermi level is in the middle of HSE06's gap, and each method has its own lowest charge there. The elements have r²SCAN's structures and magnetic orders in each method, but for weak moments and moves worth under 0.05 eV, and any change that r²SCAN found in a larger supercell is added in each. Unless it's noted otherwise, the r²SCAN and rev-vdW-DF2 values are VASP's, shifted by our DFT code's difference from it on single points in r²SCAN. The HSE06 value comes from the same code and supercells as its levels, with no dispersion forces. The rev-vdW-DF2 value comes from single points in VASP on r²SCAN's structures and spins, at each charge within 0.5 eV of the lowest in r²SCAN. HSE06's and rev-vdW-DF2's formation energies haven't been checked against measurements. HSE06's value rests on elemental Mo, and a hybrid is poorly suited to a metal with partly filled d bands.", "r²SCAN+rVV10": {"program": "VASP, shifted towards our DFT code", "charge": -1, "energy_eV": 4.51}, "HSE06": {"program": "our DFT code", "charge": -1, "energy_eV": 4.77, "by_charge_with_fermi_level_at_valence_band_top_eV": {"+1": 5.16, "0": 5.29, "−1": 5.47, "−2": 6.43}}, "rev-vdW-DF2": {"program": "VASP, shifted towards our DFT code", "charge": -1, "energy_eV": 4.44}, "agreement": {"on_the_sign": "they agree", "spread_eV": 0.33, "spread_as_percent_of_the_mean_size": 7}}, "explaining_quantities": {"about": "These are for the first supercell, and the charges that came out stable, except those whose energy is only an estimate. Each functional relaxes from the last one's structure, and stops once it's predicted to gain under 8 meV more (16 in r²SCAN, after its first step), so distances may be a few hundredths of an Å off its own minimum, or still the last one's. One k-point can split bonds that should be equal, by as much as 6% for a soft centre in a narrow gap, and so a splitting of that size doesn't show a real distortion. A guest's move off its site may be false too. Orbitals are Kohn–Sham ones at the supercell's one k-point, which misses the band edges, and count from that functional's own valence-band top with no correction for the cell's charge, so they aren't transition levels. The nearest atoms needn't all be bonded.", "host_band_edges_on_r²SCAN+rVV10's_structure_with_the_mean_potentials_aligned": {"r²SCAN+rVV10": {"valence_band_top_eV": 0.0, "conduction_band_bottom_eV": 0.98}, "HSE06": {"valence_band_top_eV": -0.24, "conduction_band_bottom_eV": 1.15}}, "host_static_permittivity_in_r²SCAN_principal_values": [6.8, 16.4, 16.4], "r²SCAN+rVV10": {"moments_and_shares": "within VASP's atomic spheres", "nearest_atoms_of_the_replaced_atom_Å": {"Se": [2.52, 2.52, 2.53, 2.53, 2.53, 2.53]}, "by_charge": {"+1": {"nearest_atoms_Å": {"Se": [2.69, 2.69, 2.7, 2.7, 2.71, 2.71], "Mo": [3.2, 3.21]}, "guest_off_its_site_Å": 0.18, "largest_move_of_a_host_atom_Å": 0.26, "the_cell's_moment_μB": 1, "moment_on_the_guest_μB": 0.02, "highest_filled_orbital": {"eV": -0.27, "percent_on_the_guest": 1}, "lowest_empty_orbital": {"eV": -0.16, "percent_on_the_guest": 4}}, "0": {"is_settled": false, "no_atom_moved_in_this_functional": true, "nearest_atoms_Å": {"Se": [2.69, 2.71, 2.71, 2.71, 2.74, 2.76], "Mo": [3.18, 3.18]}, "guest_off_its_site_Å": 0.2, "largest_move_of_a_host_atom_Å": 0.28, "the_cell's_moment_μB": 0, "highest_filled_orbital": {"eV": -0.08, "percent_on_the_guest": 4}, "lowest_empty_orbital": {"eV": 0.26, "percent_on_the_guest": 2}}, "-1": {"is_settled": false, "no_atom_moved_in_this_functional": true, "nearest_atoms_Å": {"Se": [2.7, 2.7, 2.71, 2.71, 2.72, 2.72], "Mo": [3.29, 3.3]}, "guest_off_its_site_Å": 0.08, "largest_move_of_a_host_atom_Å": 0.23, "the_cell's_moment_μB": 1, "moment_on_the_guest_μB": 0.01, "highest_filled_orbital": {"eV": 0.27, "percent_on_the_guest": 2}, "lowest_empty_orbital": {"eV": 0.53, "percent_on_the_guest": 2}}, "-2": {"is_settled": false, "no_atom_moved_in_this_functional": true, "nearest_atoms_Å": {"Se": [2.7, 2.7, 2.7, 2.7, 2.71, 2.71], "Mo": [3.32, 3.33]}, "guest_off_its_site_Å": 0.09, "largest_move_of_a_host_atom_Å": 0.22, "the_cell's_moment_μB": 2, "moment_on_the_guest_μB": 0.01, "highest_filled_orbital": {"eV": 0.59, "percent_on_the_guest": 2}, "lowest_empty_orbital": {"eV": 0.96, "percent_on_the_guest": 1}}, "-3": {"is_settled": false, "nearest_atoms_Å": {"Se": [2.67, 2.68, 2.68, 2.69, 2.71, 2.72], "Mo": [3.31, 3.31]}, "guest_off_its_site_Å": 0.1, "largest_move_of_a_host_atom_Å": 0.2, "the_cell's_moment_μB": 1, "moment_on_the_guest_μB": 0.01, "highest_filled_orbital": {"eV": 0.89, "percent_on_the_guest": 2}, "lowest_empty_orbital": {"eV": 1.14, "percent_on_the_guest": 1}}}}, "HSE06": {"moments_and_shares": "Hirshfeld's and Voronoi's, in our DFT code", "nearest_atoms_of_the_replaced_atom_Å": {"Se": [2.51, 2.51, 2.51, 2.51, 2.52, 2.52]}, "by_charge": {"+1": {"nearest_atoms_Å": {"Se": [2.68, 2.69, 2.69, 2.69, 2.7, 2.7], "Mo": [3.21, 3.22]}, "guest_off_its_site_Å": 0.18, "largest_move_of_a_host_atom_Å": 0.27, "the_cell's_moment_μB": 1, "moment_on_the_guest_μB": 0.04, "highest_filled_orbital": {"eV": -0.3, "percent_on_the_guest": 0}, "lowest_empty_orbital": {"eV": 0.12, "percent_on_the_guest": 5}}, "0": {"nearest_atoms_Å": {"Se": [2.69, 2.69, 2.69, 2.7, 2.73, 2.74], "Mo": [3.21, 3.22]}, "guest_off_its_site_Å": 0.17, "largest_move_of_a_host_atom_Å": 0.27, "the_cell's_moment_μB": 0, "highest_filled_orbital": {"eV": -0.12, "percent_on_the_guest": 4}, "lowest_empty_orbital": {"eV": 0.61, "percent_on_the_guest": 3}}, "-1": {"nearest_atoms_Å": {"Se": [2.69, 2.69, 2.69, 2.69, 2.71, 2.72], "Mo": [3.3, 3.31]}, "guest_off_its_site_Å": 0.09, "largest_move_of_a_host_atom_Å": 0.23, "the_cell's_moment_μB": 1, "moment_on_the_guest_μB": 0.03, "highest_filled_orbital": {"eV": 0.2, "percent_on_the_guest": 3}, "lowest_empty_orbital": {"eV": 1.11, "percent_on_the_guest": 3}}, "-2": {"nearest_atoms_Å": {"Se": [2.68, 2.68, 2.68, 2.68, 2.7, 2.7], "Mo": [3.32, 3.33]}, "guest_off_its_site_Å": 0.09, "largest_move_of_a_host_atom_Å": 0.22, "the_cell's_moment_μB": 2, "moment_on_the_guest_μB": 0.05, "highest_filled_orbital": {"eV": 0.63, "percent_on_the_guest": 3}, "lowest_empty_orbital": {"eV": 1.45, "percent_on_the_guest": 2}}, "-3": {"is_settled": false, "nearest_atoms_Å": {"Se": [2.66, 2.67, 2.68, 2.68, 2.7, 2.71], "Mo": [3.32, 3.32]}, "guest_off_its_site_Å": 0.11, "largest_move_of_a_host_atom_Å": 0.21, "the_cell's_moment_μB": 1, "moment_on_the_guest_μB": 0.02, "highest_filled_orbital": {"eV": 0.99, "percent_on_the_guest": 2}, "lowest_empty_orbital": {"eV": 1.56, "percent_on_the_guest": 0}}}}, "DD-RSH-CAM": {"moments_and_shares": "Hirshfeld's and Voronoi's, in our DFT code", "nearest_atoms_of_the_replaced_atom_Å": {"Se": [2.51, 2.51, 2.52, 2.52, 2.52, 2.52]}, "by_charge": {"+1": {"nearest_atoms_Å": {"Se": [2.69, 2.7, 2.7, 2.7, 2.71, 2.71], "Mo": [3.21, 3.21]}, "guest_off_its_site_Å": 0.18, "largest_move_of_a_host_atom_Å": 0.28, "the_cell's_moment_μB": 1, "moment_on_the_guest_μB": 0.04, "highest_filled_orbital": {"eV": -0.28, "percent_on_the_guest": 0}, "lowest_empty_orbital": {"eV": 0.14, "percent_on_the_guest": 4}}, "0": {"nearest_atoms_Å": {"Se": [2.7, 2.7, 2.7, 2.7, 2.73, 2.74], "Mo": [3.21, 3.22]}, "guest_off_its_site_Å": 0.17, "largest_move_of_a_host_atom_Å": 0.27, "the_cell's_moment_μB": 0, "highest_filled_orbital": {"eV": -0.1, "percent_on_the_guest": 4}, "lowest_empty_orbital": {"eV": 0.61, "percent_on_the_guest": 3}}, "-1": {"nearest_atoms_Å": {"Se": [2.69, 2.7, 2.7, 2.7, 2.72, 2.72], "Mo": [3.3, 3.3]}, "guest_off_its_site_Å": 0.09, "largest_move_of_a_host_atom_Å": 0.23, "the_cell's_moment_μB": 1, "moment_on_the_guest_μB": 0.02, "highest_filled_orbital": {"eV": 0.2, "percent_on_the_guest": 4}, "lowest_empty_orbital": {"eV": 1.1, "percent_on_the_guest": 3}}, "-2": {"nearest_atoms_Å": {"Se": [2.69, 2.69, 2.69, 2.69, 2.71, 2.71], "Mo": [3.32, 3.33]}, "guest_off_its_site_Å": 0.09, "largest_move_of_a_host_atom_Å": 0.22, "the_cell's_moment_μB": 2, "moment_on_the_guest_μB": 0.04, "highest_filled_orbital": {"eV": 0.59, "percent_on_the_guest": 3}, "lowest_empty_orbital": {"eV": 1.4, "percent_on_the_guest": 2}}, "-3": {"is_settled": false, "nearest_atoms_Å": {"Se": [2.67, 2.67, 2.68, 2.69, 2.71, 2.72], "Mo": [3.32, 3.32]}, "guest_off_its_site_Å": 0.11, "largest_move_of_a_host_atom_Å": 0.22, "the_cell's_moment_μB": 1, "moment_on_the_guest_μB": 0.02, "highest_filled_orbital": {"eV": 0.9, "percent_on_the_guest": 2}, "lowest_empty_orbital": {"eV": 1.56, "percent_on_the_guest": 0}}}}}, "structure": {"host": {"relaxed_in": "r²SCAN+rVV10", "relaxed_by": "our DFT code", "cell": {"a": 3.305, "c": 13.093}, "sites": [["Mo", "2c", "1/3", "2/3", 0.25], ["Se", "4f", "1/3", "2/3", 0.6234]], "starting_structure": "a calculated one from the Materials Project"}, "defect_in_r²SCAN+rVV10": {"supercell_vectors_Å": [[9.916, 0.0, 0.0], [4.958, 8.588, 0.0], [0.0, 0.0, 13.093]], "the_16_nearest_atoms_from_the_guest_by_charge_Å": {"+1": [["Se", 1.67, -1.23, 1.71], ["Se", -0.2, 2.06, 1.72], ["Se", -1.82, -1.08, -1.67], ["Se", -0.21, 2.05, -1.75], ["Se", -1.85, -1.08, 1.66], ["Se", 1.68, -1.21, -1.75], ["Mo", 1.45, 2.85, -0.01], ["Mo", 3.2, -0.19, -0.03], ["Mo", -1.88, 2.92, -0.02], ["Mo", 1.59, -3.11, -0.01], ["Mo", -3.5, -0.1, 0.0], ["Mo", -1.82, -3.01, -0.03], ["Se", 3.1, 1.78, 1.61], ["Se", 3.1, 1.78, -1.65], ["Se", -3.46, 1.8, -1.66], ["Se", -3.46, 1.82, 1.65]], "0, not settled": [["Se", -0.22, 2.04, -1.74], ["Se", 1.67, -1.23, -1.74], ["Se", 1.67, -1.23, 1.74], ["Se", -0.22, 2.06, 1.75], ["Se", -1.86, -1.09, 1.68], ["Se", -1.88, -1.1, -1.7], ["Mo", 1.43, 2.84, 0.01], ["Mo", 3.18, -0.19, 0.0], ["Mo", -1.9, 2.9, 0.0], ["Mo", 1.56, -3.11, 0.0], ["Mo", -3.51, -0.11, 0.0], ["Mo", -1.83, -3.01, 0.0], ["Se", 3.08, 1.77, -1.62], ["Se", 3.09, 1.77, 1.63], ["Se", -3.47, 1.8, 1.66], ["Se", -3.47, 1.8, -1.66]], "-1, not settled": [["Se", -0.1, 2.08, -1.73], ["Se", 1.75, -1.13, 1.73], ["Se", -0.1, 2.08, 1.73], ["Se", 1.75, -1.13, -1.74], ["Se", -1.83, -1.07, 1.71], ["Se", -1.83, -1.07, -1.71], ["Mo", 3.29, -0.09, 0.0], ["Mo", 1.57, 2.91, 0.0], ["Mo", -1.75, 2.94, 0.0], ["Mo", 1.67, -3.0, 0.0], ["Mo", -3.44, -0.05, 0.0], ["Mo", -1.77, -2.96, 0.0], ["Se", 3.21, 1.86, 1.63], ["Se", 3.21, 1.85, -1.63], ["Se", -3.36, 1.87, 1.64], ["Se", -3.36, 1.87, -1.65]], "-2, not settled": [["Se", -0.09, 2.06, 1.74], ["Se", 1.74, -1.12, 1.73], ["Se", -0.09, 2.06, -1.74], ["Se", 1.74, -1.12, -1.74], ["Se", -1.82, -1.07, 1.7], ["Se", -1.82, -1.06, -1.7], ["Mo", 1.56, 2.92, 0.0], ["Mo", 3.32, -0.12, 0.0], ["Mo", -1.75, 2.92, 0.0], ["Mo", 1.65, -3.0, 0.0], ["Mo", -3.46, -0.08, 0.0], ["Mo", -1.78, -2.98, 0.0], ["Se", 3.2, 1.84, 1.62], ["Se", 3.2, 1.83, -1.62], ["Se", -3.36, 1.85, 1.64], ["Se", -3.36, 1.86, -1.64]], "-3, not settled": [["Se", -0.09, 2.03, 1.73], ["Se", -0.09, 2.03, -1.74], ["Se", 1.72, -1.1, -1.74], ["Se", 1.73, -1.1, 1.74], ["Se", -1.83, -1.06, 1.69], ["Se", -1.83, -1.06, -1.71], ["Mo", 3.31, -0.07, 0.0], ["Mo", 1.58, 2.91, -0.01], ["Mo", -1.75, 2.92, -0.01], ["Mo", 1.69, -2.97, 0.0], ["Mo", -3.46, -0.05, -0.01], ["Mo", -1.82, -2.97, 0.0], ["Se", 3.22, 1.86, 1.63], ["Se", 3.22, 1.86, -1.64], ["Se", -0.07, -3.83, -1.63], ["Se", -0.07, -3.83, 1.63]]}}}, "notes": {"on all the methods": ["Charges from +2 to −4 were calculated, in a supercell of 54 atoms whose images lie 9.9 Å apart. There, at one mean-value k-point, away from Γ, VASP relaxed 61 defect structures with PBEsol, and then, with r²SCAN+rVV10, the best at each charge that the defect held. A relaxation stops, often at its first step in the second functional, once it is predicted to gain under 4 meV more in the first or 8 meV in the second (16 after its first step), and that gain is counted. One that runs out of steps may have up to 50 meV left. The size correction (after Kumagai and Oba) uses a static permittivity of 6.8 to 16.4 by axis. That correction takes the crystal as uniform, and served for the search's comparisons of sites, structures and spins in PBEsol and r²SCAN+rVV10, and for relaxation energies. For the formation energies and levels it was then replaced, in each functional and supercell, by a like correction for a Gaussian charge in a stack of dielectric slabs, one for each layer, with 0.6 Å of vacuum between them and the same overall permittivities. That includes a dipole across the nearest gap between layers, whose size was matched to the far atoms' potentials. None of the tests against measurements used the slabs. Of the structures in PBEsol, 32 began from random distortions, at charges of +1, 0, −1, −2, −3 and −4. Where PBEsol left other forms near the best there, the lowest few were relaxed in r²SCAN+rVV10 too. That stage found no clearly lower state that is counted.", "This Cd has no valence electron left to give once the defect's charge is −2, so at 0 the further holes are on the host's atoms.", "Only the nearest neighbours are listed, so longer bonds may be left out.", "Every value leaves out spin–orbit coupling, which in r²SCAN+rVV10 hardly changes the host's gap.", "The host was relaxed with its symmetry kept. On a coarser k-mesh that both codes took, VASP's gap with the supercell's PAW files differs from our DFT code's in HSE06 by −0.001 eV (−0.1%), and in DD-RSH-CAM by +0.014 eV (+1.0%).", "DD-RSH-CAM's share of exact exchange comes from the electronic permittivity in r²SCAN, and wasn't made self-consistent. Fitted to the screening in the random-phase approximation on r²SCAN's bands, its inverse range is 1.35 Å⁻¹.", "The search can still miss a lower structure. In 91 settled defects of a random sample, twelve further random starting structures at each charge that they held lowered the least energy at some Fermi level by over 0.1 eV in 11, in r²SCAN's first supercell. The median of those falls was 0.4 eV (17% of the gap), and the largest 1.9 eV. Counting unstable charges too, 27 of 424 states fell by over 0.1 eV. This record's values include no such further random structures.", "To scale any error here, 0.1 eV is 7.2% of this crystal's gap in HSE06. The tests and other runs of ours that the methods' notes cite mostly used earlier builds of the programs."], "on r²SCAN+rVV10": ["Aligned by the mean electrostatic potential, HSE06's valence-band top lies 0.24 eV below r²SCAN+rVV10's, and its conduction-band bottom 0.18 eV above r²SCAN+rVV10's, whose gap is 0.98 eV with the supercell's settings. Unless it is said below, a deep level stays put while those edges move, so its depth changes by that edge's shift.", "With r²SCAN+rVV10, VASP also relaxed the states that are stable or nearly so in a larger supercell, of 114 atoms whose images lie 14.4 Å apart, and corrected them likewise. That changed their energies by −0.05 eV at +1, +0.02 eV at 0, −0.24 eV at −1, −0.21 eV at −2 and −0.31 eV at −3. In that cell they and the perfect crystal were last relaxed with four k-points in place of one, which by itself changed their energies by up to 0.01 eV. The results include those changes, while the structures and the relaxation that follows a capture are the first cell's. Any other charge takes the change of the nearest one that was repeated. Counting from the valence-band top, the first cell alone gave (+1/0) at 0.13 eV; (0/−1) at 0.56 eV; (−1/−2) at 0.94 eV. Not all of that is settled. A still larger cell might move (0/−1) and the formation energy by up to as much again, either way.", "Where one more hole or electron leaves the structure and the other spins much as they were, the number of such carriers that are taken to move with their band edge grows by at most one, and beyond the stable charges it doesn't fall. ", "At a charge of −2, with two unpaired electrons and 73% of the atoms' spin on four Mo, it has 6 Se at 2.70 Å, where Mo had 6 Se at 2.53 Å. At a charge of −1, with one unpaired electron and 76% of the atoms' spin on four Mo, it has 6 Se at 2.71 Å and 1 Mo at 3.29 Å, where Mo had 6 Se at 2.53 Å and 1 Mo at 3.31 Å. At a charge of −3, with one unpaired electron and 52% of the atoms' spin on two Mo, it has 6 Se at 2.67 to 2.72 Å, where Mo had 6 Se at 2.53 Å. At a charge of 0, it has 6 Se at 2.69 to 2.76 Å and 2 Mo at 3.18 Å, where Mo had 6 Se at 2.53 Å and 2 Mo at 3.31 Å. At a charge of +1, with one unpaired electron and 51% of the atoms' spin on three Se and one Mo, it has 6 Se at 2.70 Å and 2 Mo at 3.20 Å, where Mo had 6 Se at 2.53 Å and 2 Mo at 3.31 Å.", "At a charge of −2 the defect can capture a hole from the valence-band top, which frees 0.97 eV. The atoms then move, by 1.0 amu^½ Å in mass-weighted distance, and give 0.04 eV to phonons, so the emission peaks at 0.93 eV. They relax too little within the cell for the phonons' energy to be told from noise, but by a classical estimate the band is 0.11 eV wide at half its height at 300 K. As it came, that energy is 20 meV, for a Huang–Rhys factor of 2.0, which is only for information. The two states' parabolas cross 5.5 eV up, which is the classical barrier to capture without light. Any error in HSE06's gap passes into these energies. With so little relaxation the barrier can't be told from noise either. In our tests of an earlier version of this method in GaN, emission peaks were 0.15 to 0.9 eV too low, or 4 to 26% of its gap.", "Each layer's mean position in its plane was held, since in a supercell one defect can make whole layers slide, as it couldn't in a large crystal. The spin isn't settled, since in the first supercell, with two unpaired electrons the charge of 0 lies only about 0.11 eV higher than with none; and with three unpaired electrons the charge of −1 lies only about 0.01 eV higher than with one; and with no unpaired electrons the charge of −2 lies only about 0.10 eV higher than with two.", "At a charge of −3 the last electron lies on the host, is repelled by the defect, and is bound by less than the conduction-band bottom moves from r²SCAN to HSE06, so that charge isn't counted. Whether a charge more negative than −2 is stable isn't known, since that turns on an energy that this method can't give.", "These numbers aren't settled, and are only for information. With the Fermi level at the valence-band top, the formation energy came out at 6.70 eV at a charge of −3 and 8.65 eV at −4. Counted from the valence-band top, the runs put the level (−2/−3) at 1.34 eV.", "At a charge of +2, where it isn't stable, the last carriers may be the band's own, which only so small a cell holds near the defect. The level (+1/0) lies inside r²SCAN's own valence band, and would leave the gap if it moved with that edge to HSE06's. The charge 0 is stable by only 0.05 eV, which is within this method's error, so it may not be stable at all.", "The chemical potentials rest on energies at 0 K in r²SCAN+rVV10, by our DFT code, of the elements, the host and any competing phases, each relaxed within its symmetry and searched for lower magnetic states in small cells. Those phases were picked from lists of known and predicted crystals by earlier calculations and learned potentials' estimates, so one may have been missed. Unmeasured cells that seem to be only the host with a little of the guest weren't counted."], "on HSE06": ["Our DFT code then relaxed the perfect cell and ten of the defect's structures in HSE06, on the same lattice but without dispersion forces. The perfect cell's atoms moved by up to 0.02 Å, which gained 0.16 eV, and the defect's structures were given the same moves beforehand. The valence-band top and the gap of 1.41 eV are HSE06's by our DFT code for the crystal's own cell, whose atoms were relaxed likewise, but on a k-mesh and with its symmetry kept. That widened the gap by 0.02 eV.", "A charge of −3 isn't counted, since in r²SCAN the last carrier at −3 lies on the host, and is repelled by the defect.", "At each structure's end our DFT code searched for a lower electronic state, with the net spin free. The atoms were held in that search, so it can miss a state that is lower only once they have moved. At a charge of +2 it found a state 0.10 eV lower, with a net moment of 0.0 μB, which isn't counted, since the host's atoms take moments in it. At a charge of 0 the state that counts is that search's, with opposed moments and no net spin, and lies 0.07 eV below the state with no net spin from which the search began, which is part of its gain on relaxing. At a charge of −4 it found a state 0.12 eV lower, with a net moment of 0.0 μB, which isn't counted, since the host's atoms take moments in it.", "With r²SCAN+rVV10, VASP also relaxed the states that are stable or nearly so in a larger supercell, of 114 atoms whose images lie 14.4 Å apart, and corrected them likewise. That changed their energies by −0.05 eV at +1, +0.02 eV at 0, −0.24 eV at −1, −0.21 eV at −2 and −0.31 eV at −3. In that cell they and the perfect crystal were last relaxed with four k-points in place of one, which by itself changed their energies by up to 0.01 eV. HSE06 wasn't run in that cell, and its energies at those charges are given the same changes. A still larger cell might move a level by up to as much again, either way. Any other charge takes the change of the nearest one that was repeated.", "As the Fermi level rises through the gap, the defect's charge seems to go from +1 to 0, then −1, then −2, then −3. (+1/0) lies 0.13 eV above the valence-band top and 1.28 eV below the conduction-band bottom. (0/−1) lies 0.19 eV above the valence-band top and 1.23 eV below the conduction-band bottom. (−1/−2) lies 0.96 eV above the valence-band top and 0.46 eV below the conduction-band bottom. (−2/−3) isn't settled, and came out 1.26 eV above the valence-band top and 0.16 eV below the conduction-band bottom.", "Counting from the valence-band top, the study from r²SCAN+rVV10's energies, in HSE06's gap of 1.39 eV on r²SCAN's structure, has (+1/0) at 0.20 eV; (0/−1) at 0.29 eV; (−1/−2) at 0.97 eV; (−2/−3) at 1.34 eV. Not all of that study's levels are settled.", "At a charge of −2, with two unpaired electrons and 74% of the atoms' spin on four Mo, it has 6 Se at 2.69 Å, where Mo had 6 Se at 2.51 Å. At a charge of −1, with one unpaired electron and 85% of the atoms' spin on six Mo, it has 6 Se at 2.69 to 2.72 Å, where Mo had 6 Se at 2.51 Å. At a charge of −3, with one unpaired electron and 90% of the atoms' spin on six Mo, it has 6 Se at 2.66 to 2.71 Å, where Mo had 6 Se at 2.51 Å. At a charge of 0, it has 6 Se at 2.69 to 2.74 Å and 2 Mo at 3.22 Å, where Mo had 6 Se at 2.51 Å and 2 Mo at 3.31 Å. At a charge of +1, with one unpaired electron and 77% of the atoms' spin on four Mo and two Se, it has 6 Se at 2.69 Å and 2 Mo at 3.21 Å, where Mo had 6 Se at 2.51 Å and 2 Mo at 3.31 Å.", "The defect's own relaxation in HSE06 gained 0.03 eV at +2, 0.02 eV at +1, 0.09 eV at 0, 0.01 eV at −1, 0.01 eV at −2, 0.02 eV at −3 and 0.01 eV at −4.", "At a charge of −2 the defect can capture a hole from the valence-band top, which frees 0.96 eV. The atoms then move, by 0.8 amu^½ Å in mass-weighted distance, and give 0.03 eV to phonons, so the emission peaks at 0.93 eV. They relax too little within the cell for the phonons' energy to be told from noise, but by a classical estimate the band is 0.09 eV wide at half its height at 300 K. As it came, that energy is 25 meV, for a Huang–Rhys factor of 1.2, which is only for information. The two states' parabolas cross 7.0 eV up, which is the classical barrier to capture without light. Any error in HSE06's gap passes into these energies. With so little relaxation the barrier can't be told from noise either. This hybrid's light, as it's calculated here, wasn't checked against measurement.", "Each layer's mean position in its plane was held, since in a supercell one defect can make whole layers slide, as it couldn't in a large crystal. That near the conduction-band bottom, and at so high a charge, (−2/−3) may not lie in the gap at all, given the error of the correction for the cell's size.", "The charge 0 is stable by only 0.03 eV, which is within this method's error, so it may not be stable at all."], "on DD-RSH-CAM": ["Our DFT code then relaxed the perfect cell and ten of the defect's structures in DD-RSH-CAM, on the same lattice but without dispersion forces. The perfect cell's atoms moved by up to 0.02 Å, which gained 0.14 eV, and the defect's structures were given the same moves beforehand. The valence-band top and the gap of 1.38 eV are DD-RSH-CAM's by our DFT code for the crystal's own cell, whose atoms were relaxed likewise, but on a k-mesh and with its symmetry kept. That widened the gap by 0.02 eV. DD-RSH-CAM's share of exact exchange falls from 100% at short range to 8% at long range, which is the inverse of the crystal's electronic permittivity, and is half way between at 0.4 Å. Where a band edge is made of d levels whose shell isn't full, DD-RSH-CAM's gap can be far too wide: by 1 to 3 eV in the monoxides from MnO to NiO (Liu et al., 2020, J. Phys.: Condens. Matter 32, 015502). In our tests it is 0.7 eV too wide in TiO₂, whose shell is empty, and in LiCoO₂, whose cobalt has no moment, it is 6.5 eV where HSE06 gives 4.2.", "A charge of −3 isn't counted, since in r²SCAN the last carrier at −3 lies on the host, and is repelled by the defect.", "At each structure's end our DFT code searched for a lower electronic state, with the net spin free. The atoms were held in that search, so it can miss a state that is lower only once they have moved. At a charge of +2 it found a state 0.07 eV lower, with a net moment of 0.0 μB, which isn't counted, since the host's atoms take moments in it. At a charge of 0 the state that counts is that search's, with opposed moments and no net spin, and lies 0.07 eV below the state with no net spin from which the search began, which is part of its gain on relaxing. At a charge of −4 that search didn't finish.", "With r²SCAN+rVV10, VASP also relaxed the states that are stable or nearly so in a larger supercell, of 114 atoms whose images lie 14.4 Å apart, and corrected them likewise. That changed their energies by −0.05 eV at +1, +0.02 eV at 0, −0.24 eV at −1, −0.21 eV at −2 and −0.31 eV at −3. In that cell they and the perfect crystal were last relaxed with four k-points in place of one, which by itself changed their energies by up to 0.01 eV. DD-RSH-CAM wasn't run in that cell, and its energies at those charges are given the same changes. A still larger cell might move a level by up to as much again, either way. Any other charge takes the change of the nearest one that was repeated.", "As the Fermi level rises through the gap, the defect's charge seems to go from +1 to 0, then −1, then −2, then −3. (+1/0) lies 0.14 eV above the valence-band top and 1.25 eV below the conduction-band bottom. (0/−1) lies 0.18 eV above the valence-band top and 1.20 eV below the conduction-band bottom. (−1/−2) lies 0.95 eV above the valence-band top and 0.43 eV below the conduction-band bottom. (−2/−3) isn't settled, and came out 1.22 eV above the valence-band top and 0.16 eV below the conduction-band bottom.", "Counting from the valence-band top, the study from r²SCAN+rVV10's energies, in HSE06's gap of 1.4 eV, has (+1/0) at 0.20 eV; (0/−1) at 0.29 eV; (−1/−2) at 0.97 eV; (−2/−3) at 1.34 eV. That puts (+1/0) 1.19 eV, (0/−1) 1.10 eV, (−1/−2) 0.42 eV and (−2/−3) 0.05 eV below HSE06's conduction-band bottom. Not all of that study's levels are settled.", "At a charge of −2, with two unpaired electrons and 73% of the atoms' spin on four Mo, it has 6 Se at 2.69 Å, where Mo had 6 Se at 2.51 Å. At a charge of −1, with one unpaired electron and 86% of the atoms' spin on six Mo, it has 6 Se at 2.69 to 2.72 Å, where Mo had 6 Se at 2.51 Å. At a charge of −3, with one unpaired electron and 90% of the atoms' spin on six Mo, it has 6 Se at 2.67 to 2.72 Å, where Mo had 6 Se at 2.51 Å. At a charge of 0, it has 6 Se at 2.70 to 2.74 Å and 2 Mo at 3.22 Å, where Mo had 6 Se at 2.51 Å and 2 Mo at 3.31 Å. At a charge of +1, with one unpaired electron and 77% of the atoms' spin on four Mo and two Se, it has 6 Se at 2.70 Å and 2 Mo at 3.21 Å, where Mo had 6 Se at 2.51 Å and 2 Mo at 3.31 Å.", "The defect's own relaxation in DD-RSH-CAM gained 0.03 eV at +2, 0.03 eV at +1, 0.09 eV at 0, 0.01 eV at −1, 0.01 eV at −2, 0.02 eV at −3 and 0.00 eV at −4.", "At a charge of −2 the defect can capture a hole from the valence-band top, which frees 0.95 eV. The atoms then move, by 0.8 amu^½ Å in mass-weighted distance, and give 0.03 eV to phonons, so the emission peaks at 0.92 eV. They relax too little within the cell for the phonons' energy to be told from noise, but by a classical estimate the band is 0.09 eV wide at half its height at 300 K. As it came, that energy is 25 meV, for a Huang–Rhys factor of 1.3, which is only for information. The two states' parabolas cross 6.7 eV up, which is the classical barrier to capture without light. Any error in DD-RSH-CAM's gap passes into these energies. With so little relaxation the barrier can't be told from noise either. This hybrid's light, as it's calculated here, wasn't checked against measurement.", "Each layer's mean position in its plane was held, since in a supercell one defect can make whole layers slide, as it couldn't in a large crystal. That near the conduction-band bottom, and at so high a charge, (−2/−3) may not lie in the gap at all, given the error of the correction for the cell's size.", "The charge 0 is stable by only 0.02 eV, which is within this method's error, so it may not be stable at all."]}, "run_times": ["HSE06 single point, with a search for lower states, in our DFT code, 2 runs (54 atoms): 351 to 612 s each on 8 vCPUs (AMD EPYC, Intel Xeon).", "HSE06 relaxation, with a search for lower states, in our DFT code, 11 runs (54 atoms): 194 to 4,517 s each on 8 vCPUs (AMD EPYC, Intel Xeon).", "HSE06 band edges of the host in our DFT code (6 atoms): 7 s on 16 vCPUs (AMD EPYC).", "HSE06 relaxation of the host's own cell in our DFT code (6 atoms): 10 s on 8 vCPUs (AMD EPYC).", "HSE06 band edges of the host in our DFT code (6 atoms): 25 s on 8 vCPUs (Intel Xeon).", "DD-RSH-CAM single point, with a search for lower states, in our DFT code, 2 runs (54 atoms): 367 to 1,198 s each on 8 vCPUs (AMD EPYC, Intel Xeon).", "DD-RSH-CAM relaxation, with a search for lower states, in our DFT code, 11 runs (54 atoms): 278 to 5,279 s each on 8 vCPUs (AMD EPYC, Intel Xeon).", "DD-RSH-CAM band edges of the host in our DFT code (6 atoms): 7 s on 16 vCPUs (AMD EPYC).", "DD-RSH-CAM relaxation of the host's own cell in our DFT code (6 atoms): 13 s on 8 vCPUs (AMD EPYC).", "DD-RSH-CAM band edges of the host in our DFT code (6 atoms): 30 s on 8 vCPUs (Intel Xeon).", "HSE06 single point of a reference in our DFT code, 2 runs (1 to 2 atoms): 11 to 17 s each on 8 vCPUs (AMD EPYC).", "r²SCAN+rVV10 single point, with a search for lower states, in our DFT code, 6 runs (54 atoms): 124 to 917 s each on 8 vCPUs (AMD EPYC, Intel Xeon).", "r²SCAN+rVV10 single point of a reference in our DFT code, 2 runs (1 to 2 atoms): 4 s each on 8 vCPUs (AMD EPYC).", "G₀W₀ of the host in our DFT code (6 atoms): 16 s on 16 vCPUs (AMD EPYC).", "G₀W₀ of a doped supercell in our DFT code (54 atoms): 108 s on 16 vCPUs (AMD EPYC)."]}